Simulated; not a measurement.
{"formula": "LiEu2(CN2)I3", "space_group": "Fd-3m", "property": "magnetic ground state among collinear orders", "method": {"name": "r²SCAN", "program": "dft", "known_error": "On compounds whose moments are Eu's in our tests, it told rightly whether a magnet has a net moment or is an antiferromagnet in 40 of 65, gave a net moment to 25 of the 51 antiferromagnets, and gave moments to all 6 that have no magnetic order. Its competing phases and elements may have used any of our builds. Put on one zero, their energies agreed within 0.13 meV per atom in nine of ten, but about one magnetic run in fifty ended in another state."}, "notes": ["The moments are spins alone, and a site's is that within a sphere whose radius is about 0.4 of its atom's shortest bond.", "The values with spin–orbit coupling rest on a further run, with no atom moved and the spins started along c. All the others leave it out.", "r²SCAN can make the volume of a compound of divalent Eu 5% too small.", "r²SCAN puts europium's filled 4f states too high, so the real gap may be much wider than r²SCAN's.", "With spin–orbit coupling a gap in r²SCAN is usually too narrow, so it needn't be nearer the real one than the gap without."], "caution": "Some of these results are doubtful; see the notes after them.", "structure": {"origin_choice": 2, "cell": {"a": 15.193}, "sites": [["Li", "16c", 0, 0, 0], ["Eu", "32e", 0.283, 0.283, 0.283], ["C", "16d", 0.5, 0.5, 0.5], ["N", "32e", 0.4532, 0.4532, 0.4532], ["I", "48f", 0.3246, 0.125, 0.125]], "relaxed_in": "r²SCAN", "starting_structure": "a measured one from the Crystallography Open Database"}, "values": {"magnetic_order": "ferromagnetic", "kind_of_order_is_decided_in_this_method": true, "net_moment_μB_per_formula_unit": 14.0, "magnetisation_T": 0.74, "site_moments_μB": {"Eu": 6.8}, "with_spin_orbit": {"sizes_of_spin_moments_μB": {"Eu": 6.77}, "net_spin_moment_μB_per_formula_unit": 13.96}, "without_it_on_the_same_k_points": {"sizes_of_spin_moments_μB": {"Eu": 6.8}, "net_spin_moment_μB_per_formula_unit": 14.0}, "list_of_orders": [{"order": "parallel spins", "energy_meV_per_magnetic_atom": 0}, {"order": "spins opposed in none of the Eu–Eu pairs at 3.95 Å, half at 5.46 Å and 2/3 at 6.79 Å", "energy_meV_per_magnetic_atom": 1.3}, {"order": "spins opposed in 1/4 of the Eu–Eu pairs at 3.95 Å, 1/4 at 5.46 Å and 1/4 at 6.79 Å", "energy_meV_per_magnetic_atom": 1.8}, {"order": "spins opposed in none of the Eu–Eu pairs at 3.95 Å, all at 5.46 Å and none at 6.79 Å", "energy_meV_per_magnetic_atom": 2.5}]}, "ground_state": {"method": "r²SCAN", "program": "dft", "energy_above_hull_meV_per_atom": 0}, "notes_on_the_results": {"notes": ["By their coarse meshes of k-points, the list's energies can be several meV off.", "The competing phase LiI in space group P6_3mc has its ions in tetrahedra, and isn't the usual form, which is rock salt.", "The pairs that I bridges at over 140° are Eu–I–Eu at 6.79 Å (159°).", "This is the lowest state found from 19 collinear starts. The list's distances and energies, per Eu, are from rougher runs with fewer k-points, on the structure relaxed from parallel spins. With the full k-points, and relaxed only where that promised a gain, the best other state lies 1.3 meV per Eu higher. The list leaves out further states, from +2.8 up.", "The ground state's band edges weren't searched for again with spin–orbit coupling, so its gap with that may be too wide."]}}